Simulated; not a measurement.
{"formula": "La8Bi4SbTe3", "space_group": "R-3m", "property": "electric field gradients and quadrupole couplings", "method": {"name": "r²SCAN+rVV10", "program": "dft", "known_error": "In our tests on 74 crystals, 83 quadrupole couplings of various elements lay typically 10% from the measured ones, and within 25% four times in five, though small ones can be far off."}, "notes": ["The gradients are for atoms at rest. Vzz is the tensor's principal value of largest size. A coupling is the size of eQVzz/h, for the isotope's tabulated quadrupole moment Q (Stone, IAEA, INDC(NDS)-0833, 2021, and for Bi arXiv:2503.19488). A site's number counts its element's sites in the structure's order. The gradients are calculated with harder PAW data than usual, which can change the gradients at elements other than Bi by about a tenth.", "Spin–orbit coupling is left out, which can move the gradients at and beside Bi, Sb and Te. In our tests it moved some heavy elements' by next to nothing, and Bi's in Bi₂Se₃ by over half."], "caution": "Some of these results are doubtful; see the notes after them.", "values": {"sites": {"La1": {"Vzz_1e21_V_per_m2": 0.22, "asymmetry": 0.0, "isotope": "139La", "quadrupole_coupling_size_MHz": 1.11, "highest_NQR_line_MHz": 0.239}, "La2": {"Vzz_1e21_V_per_m2": -2.93, "asymmetry": 0.07, "isotope": "139La", "quadrupole_coupling_size_MHz": 14.6, "highest_NQR_line_MHz": 3.13}, "Bi1": {"Vzz_1e21_V_per_m2": 4.04, "asymmetry": 0.0, "Vzz_axis": "along c", "isotope": "209Bi", "quadrupole_coupling_size_MHz": 41.2, "highest_NQR_line_MHz": 6.87}, "Bi2": {"Vzz_1e21_V_per_m2": 3.11, "asymmetry": 0.51, "Vzz_axis": "at 36° to its shortest bond (to La)", "isotope": "209Bi", "quadrupole_coupling_size_MHz": 31.7, "highest_NQR_line_MHz": 5.17}, "Sb": {"Vzz_1e21_V_per_m2": -1.83, "asymmetry": 0.0, "isotope": "121Sb", "quadrupole_coupling_size_MHz": 24.1, "highest_NQR_line_MHz": 7.22}, "Te": {"Vzz_1e21_V_per_m2": 1.86, "asymmetry": 0.74}}}, "structure": {"cell": {"a": 9.277, "c": 22.65}, "sites": [["La", "6c", 0, 0, 0.251], ["La", "18h", 0.1649, 0.8351, 0.5833], ["Bi", "3a", 0, 0, 0], ["Bi", "9e", 0.5, 0, 0], ["Sb", "3b", 0, 0, 0.5], ["Te", "9d", 0.5, 0, 0.5]], "relaxed_in": "r²SCAN+rVV10", "starting_structure": "a calculated one from the Alexandria database"}, "ground_state": {"method": "r²SCAN+rVV10", "program": "dft", "energy_above_hull_meV_per_atom": 4, "magnetic_order": "none"}, "notes_on_the_results": {"notes": ["At Bi1, a coarser mesh of k-points changes the gradient by 6%.", "By Löwdin's projections, Bi1's p orbital along the axis of Vzz holds 1.29 electrons, and the two across it 1.29 each on average; Bi2's p orbital along the axis of Vzz holds 1.28 electrons, and the two across it 1.28 each on average. These counts move charge from anions to cations, so they compare only between sites with like neighbours, and to about 0.03 electron. In our tests an imbalance of under 0.2 electron followed the gradient poorly.", "At La1, La2, Sb and Te, a coarser mesh of k-points may change the gradient by up to a quarter, or by 0.04 × 10²¹ V/m² where it is small."]}, "run_times": {"this_property": ["r²SCAN+rVV10 single point with electric field gradients, 2 runs (16 atoms, 800 eV cutoff): 46 s (196 k-points) and 55 s (7×7×7 k-mesh) on 16 vCPUs (AMD EPYC).", "r²SCAN+rVV10 single point (16 atoms, 7×7×7 k-mesh): 55 s on 16 vCPUs (AMD EPYC).", "Together these used 42 vCPU-minutes."]}}